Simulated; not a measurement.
{"formula": "C8H10Br2CdN6O2", "space_group": "P-1", "property": "electric field gradients and quadrupole couplings", "method": {"name": "r²SCAN+rVV10", "program": "dft", "known_error": "In our tests on 74 crystals, 83 quadrupole couplings of various elements lay typically 10% from the measured ones, and within 25% four times in five, though small ones can be far off."}, "notes": ["The gradients are for atoms at rest. Vzz is the tensor's principal value of largest size. A coupling is the size of eQVzz/h, for the isotope's tabulated quadrupole moment Q (Stone, IAEA, INDC(NDS)-0833, 2021). A site's number counts its element's sites in the structure's order.", "Our tests had no ²H, and no ¹⁴N in a molecule. Where water or a CH₃, NH₃ or NH₄ group turns, a measured coupling is an average, and can be far smaller.", "The remaining notes are on the crystal's structure and ground state.", "In a crystal of molecules, the gap in r²SCAN+rVV10 was typically 35 to 45% narrower than by G₀W₀ in our tests."], "caution": "Some of these results are doubtful; see the notes after them.", "structure": {"cell": {"a": 7.096, "b": 7.842, "c": 12.212, "alpha": 87.68, "beta": 73.87, "gamma": 87.82}, "sites": [["Cd", "2i", 0.1215, 0.3598, 0.2494], ["C", "2i", 0.0094, 0.1987, 0.9112], ["C", "2i", 0.0292, 0.7248, 0.9809], ["C", "2i", 0.0763, 0.0235, 0.3607], ["C", "2i", 0.1763, 0.1018, 0.8768], ["C", "2i", 0.2648, 0.1582, 0.0453], ["C", "2i", 0.2948, 0.8113, 0.407], ["C", "2i", 0.3936, 0.0971, 0.3622], ["C", "2i", 0.4381, 0.9263, 0.392], ["O", "2i", 0.0826, 0.9393, 0.6598], ["O", "2i", 0.3817, 0.139, 0.1046], ["N", "2i", 0.0987, 0.2558, 0.0822], ["N", "2i", 0.1172, 0.8594, 0.3933], ["N", "2i", 0.1936, 0.6337, 0.9395], ["N", "2i", 0.2146, 0.1422, 0.3512], ["N", "2i", 0.3003, 0.0807, 0.9427], ["N", "2i", 0.4715, 0.7843, 0.6556], ["H", "2i", 0.0147, 0.7696, 0.3966], ["H", "2i", 0.0919, 0.783, 0.1402], ["H", "2i", 0.2151, 0.0366, 0.7969], ["H", "2i", 0.2226, 0.5778, 0.8634], ["H", "2i", 0.294, 0.6165, 0.9842], ["H", "2i", 0.3126, 0.6787, 0.4309], ["H", "2i", 0.3372, 0.8136, 0.6451], ["H", "2i", 0.4249, 0.0019, 0.9196], ["H", "2i", 0.4183, 0.1102, 0.5992], ["H", "2i", 0.4982, 0.3375, 0.3228], ["Br", "2i", 0.1807, 0.461, 0.6335], ["Br", "2i", 0.3995, 0.5812, 0.1769]], "relaxed_in": "r²SCAN+rVV10", "starting_structure": "a measured one from the Crystallography Open Database"}, "values": {"sites": {"Cd": {"Vzz_1e21_V_per_m2": 3.71, "asymmetry": 0.53}, "C1": {"Vzz_1e21_V_per_m2": -1.11, "asymmetry": 0.67}, "C2": {"Vzz_1e21_V_per_m2": 3.29, "asymmetry": 0.6}, "C3": {"Vzz_1e21_V_per_m2": 2.37, "asymmetry": 0.67}, "C4": {"Vzz_1e21_V_per_m2": -3.64, "asymmetry": 0.93}, "C5": {"Vzz_1e21_V_per_m2": 2.41, "asymmetry": 0.57}, "C6": {"Vzz_1e21_V_per_m2": -3.81, "asymmetry": 0.87}, "C7": {"Vzz_1e21_V_per_m2": 3.28, "asymmetry": 0.6}, "C8": {"Vzz_1e21_V_per_m2": -0.98, "asymmetry": 0.63}, "O1": {"Vzz_1e21_V_per_m2": -12.4, "asymmetry": 0.79, "isotope": "17O", "quadrupole_coupling_size_MHz": 7.67, "highest_NQR_line_MHz": 2.1}, "O2": {"Vzz_1e21_V_per_m2": -11.9, "asymmetry": 0.84, "isotope": "17O", "quadrupole_coupling_size_MHz": 7.36, "highest_NQR_line_MHz": 2.0}, "N1": {"Vzz_1e21_V_per_m2": 5.18, "asymmetry": 0.36, "isotope": "14N", "quadrupole_coupling_size_MHz": 2.56, "highest_NQR_line_MHz": 2.15}, "N2": {"Vzz_1e21_V_per_m2": -5.86, "asymmetry": 0.33, "isotope": "14N", "quadrupole_coupling_size_MHz": 2.9, "highest_NQR_line_MHz": 2.41}, "N3": {"Vzz_1e21_V_per_m2": -7.32, "asymmetry": 0.24, "isotope": "14N", "quadrupole_coupling_size_MHz": 3.62, "highest_NQR_line_MHz": 2.93}, "N4": {"Vzz_1e21_V_per_m2": 5.33, "asymmetry": 0.36, "isotope": "14N", "quadrupole_coupling_size_MHz": 2.64, "highest_NQR_line_MHz": 2.21}, "N5": {"Vzz_1e21_V_per_m2": -4.96, "asymmetry": 0.67, "isotope": "14N", "quadrupole_coupling_size_MHz": 2.45, "highest_NQR_line_MHz": 2.25}, "N6": {"Vzz_1e21_V_per_m2": -7.03, "asymmetry": 0.29, "isotope": "14N", "quadrupole_coupling_size_MHz": 3.47, "highest_NQR_line_MHz": 2.85}, "H1": {"Vzz_1e21_V_per_m2": 3.09, "asymmetry": 0.17, "isotope": "2H", "quadrupole_coupling_size_MHz": 0.214, "highest_NQR_line_MHz": 0.17}, "H2": {"Vzz_1e21_V_per_m2": 2.84, "asymmetry": 0.1, "isotope": "2H", "quadrupole_coupling_size_MHz": 0.197, "highest_NQR_line_MHz": 0.152}, "H3": {"Vzz_1e21_V_per_m2": 2.77, "asymmetry": 0.06, "isotope": "2H", "quadrupole_coupling_size_MHz": 0.192, "highest_NQR_line_MHz": 0.146}, "H4": {"Vzz_1e21_V_per_m2": 3.61, "asymmetry": 0.15, "isotope": "2H", "quadrupole_coupling_size_MHz": 0.249, "highest_NQR_line_MHz": 0.197}, "H5": {"Vzz_1e21_V_per_m2": 3.46, "asymmetry": 0.17, "isotope": "2H", "quadrupole_coupling_size_MHz": 0.239, "highest_NQR_line_MHz": 0.189}, "H6": {"Vzz_1e21_V_per_m2": 2.77, "asymmetry": 0.08, "isotope": "2H", "quadrupole_coupling_size_MHz": 0.192, "highest_NQR_line_MHz": 0.147}, "H7": {"Vzz_1e21_V_per_m2": 3.34, "asymmetry": 0.17, "isotope": "2H", "quadrupole_coupling_size_MHz": 0.231, "highest_NQR_line_MHz": 0.183}, "H8": {"Vzz_1e21_V_per_m2": 2.43, "asymmetry": 0.23, "isotope": "2H", "quadrupole_coupling_size_MHz": 0.168, "highest_NQR_line_MHz": 0.136}, "H9": {"Vzz_1e21_V_per_m2": 2.88, "asymmetry": 0.09, "isotope": "2H", "quadrupole_coupling_size_MHz": 0.199, "highest_NQR_line_MHz": 0.154}, "H10": {"Vzz_1e21_V_per_m2": 3.54, "asymmetry": 0.17, "isotope": "2H", "quadrupole_coupling_size_MHz": 0.245, "highest_NQR_line_MHz": 0.194}, "Br1": {"Vzz_1e21_V_per_m2": 21.6, "asymmetry": 0.3, "Vzz_axis": "towards a neighbouring Cd", "isotope": "79Br", "quadrupole_coupling_size_MHz": 161, "highest_NQR_line_MHz": 81.9}, "Br2": {"Vzz_1e21_V_per_m2": 20.1, "asymmetry": 0.38, "Vzz_axis": "towards a neighbouring Cd", "isotope": "79Br", "quadrupole_coupling_size_MHz": 150, "highest_NQR_line_MHz": 76.7}}}, "ground_state": {"method": "r²SCAN+rVV10", "program": "dft", "energy_above_hull_meV_per_atom": 99, "magnetic_order": "none"}, "notes_on_the_results": {"notes": ["By Löwdin's projections, Br1's p orbital along the axis of Vzz holds 1.80 electrons, and the two across it 1.94 each on average; Br2's p orbital along the axis of Vzz holds 1.81 electrons, and the two across it 1.93 each on average. These counts move charge from anions to cations, so they compare only between sites with like neighbours, and to about 0.03 electron. In our tests an imbalance of under 0.2 electron followed the gradient poorly.", "Where the asymmetry is near 1, Vzz's sign and axis say little."]}, "run_times": {"this_property": ["r²SCAN+rVV10 single point with electric field gradients (58 atoms, 72 k-points): 50 s on 16 vCPUs (Intel Xeon).", "r²SCAN+rVV10 single point (58 atoms, 72 k-points): 69 s on 16 vCPUs (Intel Xeon).", "Together these used 32 vCPU-minutes."]}}